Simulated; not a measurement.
{"title": "FNO breaking the last Si–O back bond of (*O)SiF₃, on amorphous SiO₂ with 4.1 F per nm² (after 2 HF), at site 1", "sort": "cleavage of the last back bond", "process": "chemical etching, by neutral molecules or atoms in a vacuum, with no ions, light or solvent", "equation": "(*O)SiF₃ + FNO(g) → *ONO + SiF₄(g)", "notation": "A star marks an atom that is bound to the rest of the solid, a dot a dangling bond, and (g) one molecule or atom in the gas.", "surface": "amorphous SiO₂ with 4.1 F per nm². The surface had already been through (*O)₃SiF + HF(g) → (*O)₂SiF₂ + *OH. Then came (*O)₂SiF₂ + HF(g) → (*O)SiF₃ + *OH. Each earlier step gave the lowest such product that a search found, whatever its barrier. The values are those of this slab's site 1 alone, and a glass's other sites can differ widely, even with the same formula.", "molecules": ["FNO, nitrosyl fluoride"], "series": [{"series": "A molecule breaks one of a surface atom's bonds (the proton's relay: none; the surface: amorphous SiO₂ with 4.1 F per nm²; the site: 1; the bond: to *O (a back bond); the atom's end groups: F₃; the atom's bonds to the solid: 1; the earlier steps: 2 × HF)", "what_changes": "the etchant", "here": "FNO"}, {"series": "A molecule breaks one of a surface atom's bonds (the etchant: FNO; the proton's relay: none; the atom's end groups: F₃; the atom's bonds to the solid: 1; the earlier steps: 2 × HF; the kind of bond: one to the solid)", "what_changes": "the surface and its site", "here": "amorphous SiO₂ with 4.1 F per nm²; site 1; (*O)SiF₃; bond to *O (a back bond)"}, {"series": "A molecule breaks one of a surface atom's bonds (the etchant: FNO; the proton's relay: none; the surface: amorphous SiO₂ with 4.1 F per nm²; the site: 1; the atom's end groups at first: F; the kind of bond: one to the solid; the earlier steps' gas: HF)", "what_changes": "the number of earlier steps on that atom", "here": "2, (*O)SiF₃, bond to *O (a back bond)"}], "method": {"slab": "The slab was cut from a glass that the learned potential PET-MAD-S 1.6 quenched from the melt, and that r²SCAN+rVV10 relaxed to zero stress. Its lower part is held, and the cut bonds there are capped with H or OH. That potential chose which silanols to condense, and annealed the top, and r²SCAN+rVV10 then chose among several forms. F took the place of every silanol's OH, and one Si bears two. For this record DFT relaxed all but the 34 held atoms of the slab's 99 (Si₂₉H₈O₅₄F₈), in a periodic cell of 12.05 by 12.04 Å at 91° (1.45 nm²) that is 25 Å high. The cell's sides and the held atoms' places were set beforehand, with our DFT code, another plane-wave PAW code.", "dft": "Plane-wave PAW DFT in VASP 6.6.1, with a cutoff of 500 eV, the Γ point alone, Gaussian smearing of 0.01 eV and a dipole correction. Each gas is one molecule in a box, at the same cutoff. The PAW datasets are VASP's F_GW_new, H_GW, N_GW_new, O_GW_new and Si, whose projectors are applied in real space on slabs. Structures were converged on r²SCAN+rVV10's own forces, to 0.03 eV/Å unless a doubt says otherwise, by our optimiser, in which a learned potential only chooses the next point. Each energy is then a single point from a fresh start, with its total moment held at a whole number. Where a closed shell on a slab had orbitals that polarise easily, or a narrow gap, a start with opposed moments was tried too, and a triplet if that won, if the gap was narrow or, in r²SCAN+rVV10, if one atom had filled and empty levels close together. A molecule with a small gap was tried at other total moments. Other methods began from r²SCAN+rVV10's moments, and on a slab kept an open shell's total. The lowest state is given, and that search can miss a lower one. The values in HSE06-D3(BJ), rev-vdW-DF2 and RPBE are such single points on r²SCAN+rVV10's structures, and not those methods' own minima or saddles. RPBE has no dispersion term, so can put a state that dispersion binds, as it does a large adsorbed molecule, far too high. Short launches in RPBE start each run, seed its spins, and print the charges of r²SCAN+rVV10's orbitals, which they then hold still. Their energies and forces, of which VASP can warn, aren't used. HSE06's exact exchange is on VASP's coarser grid (PRECFOCK = Fast), which by an estimate puts about 1% of such cases off by 0.02 to 0.05 eV, or over 10% of a small value.", "search": "Paths were searched with the potential PET-MAD (PET-MAD-S 1.6, learned from r²SCAN without spin), with D3(BJ) added. From 1 choice of reacting atoms it relaxed 144 poses with the bonds half made, tried to climb from 18 of them to saddles, and drove the bonds from 10 other starts, and found 6 paths, repeats included. 3 of the lowest paths were then tried in DFT. The record gives one that runs downhill from the gas if there is one, and otherwise the lowest, preferring those without side reactions. Each saddle has a negative curvature in DFT, and was followed down on both sides. A lower path, or another reaction altogether, may exist. Any barrier between the gas and the path's start wasn't searched for in DFT. Beside those counts, a second search from 40 new starts, with another learned potential, offered DFT one further path. The path that is given came from it. Paths that begin after some other reaction were refused. That was so for 16 of the first search's tries, so another reaction may come first. The lowest product was also sought by a second search, from new starts.", "clusters": "A value “on a cluster” is the slab's in HSE06-D3(BJ), plus the named method's less HSE06-D3(BJ)'s on H3F4NO2Si2, which is cut from each structure around the reacting atoms, with H on its 3 cut bonds. A gas is its own cluster. Those runs are PySCF's, all-electron and scalar-relativistic (X2C), with density fitting and no counterpoise correction. The functionals are in x2c-TZVPPall with added diffuse functions, and the VV10 and rVV10 terms are evaluated on densities that were converged without them. CCSD(T) is on restricted Hartree–Fock orbitals in x2c-TZVPPall, with a frozen core, and without the empty natural orbitals that MP2 and HSE06 hardly fill. MP2 adds those orbitals and the step to x2c-QZVPPall with diffuse functions, without extrapolating. Whatever the cluster leaves out, such as most of a molecule's binding by dispersion, stays the hybrid's. As a test of the cut, the change from r²SCAN+rVV10 to HSE06-D3(BJ) in the barrier differs by 0.05 eV between cluster and slab, or 11% of that value. In six steps of deposition, ωB97M-V's values on a cluster lay a mean 0.07 eV (6%) from its values on the whole slab in our DFT code, mostly binding more, and 0.19 eV (25%) for one adsorption.", "zero_point_terms": "They are harmonic, from the vibrations of 9 atoms at and around the reacting bonds, with all the others held. DFT's are from central differences of 0.03 Å, which soften the turning of an X–H, so that a free H₂'s or HF's reads up to about 200i cm⁻¹. "}, "known_errors": ["Where 17 saddles from the same search were set against experiments, mostly for small molecules on silicon and metals, r²SCAN+rVV10's energy from the gas was off by 0.38 eV on average (70% of their mean size), and too low in 16. Against seven measured activation energies of eliminations from silanes, halodisilanes and germanes in the gas, r²SCAN+rVV10 with zero-point terms was off by 0.18 eV on average (8%), and missed our mark on the changes between like reactions (0.28 eV off, or about 100% of their mean size). On those molecules ωB97M-V (7%) and CCSD(T) (5%) met our marks. The highest step of one atom's removal didn't predict the measured activation energies of eight whole etches of Si and SiO₂, and missed our mark. Three of those, all by halogens or their atoms, had a stage for which no path to a stable product was found, and the other five were off by 0.8 eV on average (about 80%). These checks, and any counts of repeated searches, are from calculations in our DFT code, another code. The quickest 26 of 28 steps that were searched afresh in both codes had the same sort of outcome, though in one a search found only a part of the path. Their r²SCAN+rVV10 barriers and other energies differed by a mean 0.018 eV (under 2%), and by at most 0.05 eV but for two reaction energies (0.13 and 0.28 eV), whose searches probably found different products. The other 2 weren't compared.", "In a random 44 steps with a whole barrier, a harder search from another seed moved that by a mean 0.04 eV (3%), and lowered no highest saddle by over 0.05 eV, but in two it found only a barrier 0.3 or 0.5 eV (5 or 48%) higher. Of eight with a partial or stray path, it lowered one by 1.05 eV (75% of those barriers' mean). Of 11 with no barrier, it gave a saddle in one. ", "Energies are electronic ones, extrapolated to no smearing, with no zero-point, thermal or entropy terms and no spin–orbit coupling. They hold for this slab and coverage, and the slab's size wasn't varied for this case.", "A surface that earlier steps prepared may not be in its lowest form. "], "doubts": ["In this step both of the molecule's halves form new bonds. A step in which one atom is taken and the rest escapes as a radical wasn't searched, and may be easier."], "reacting_bonds": {"mechanism_searched": "The reacting Si atom gains F, and the O atom from which it parts gains NO.", "site_and_mechanism": "directly", "bonds_to_form": ["Si74–F100", "O63–N101"], "bonds_to_break": ["F100–N101", "Si74–O63"]}, "outcome": "Two saddles were found on the path. The step's largest rise is from the adsorbed complex to the products apart.", "values": [{"quantity": "barrier", "definition": "The energy of saddle 2 less that of the adsorbed complex. It's the path's largest rise from a minimum to a later saddle. The path itself starts 0.16 eV above the latter, and no barrier between those two was calculated.", "eV": {"r²SCAN+rVV10": 0.47, "CCSD(T) on a cluster": 0.62, "HSE06-D3(BJ)": 0.73, "rev-vdW-DF2": 0.6, "RPBE": 1.22, "ωB97M-V on a cluster": 0.67}, "agreement": "The slab's 3 methods with dispersion span 0.26 eV, or 55% of r²SCAN+rVV10's value.", "zero_point_term_to_add_eV": {"r²SCAN+rVV10": 0.02}}, {"quantity": "saddle's energy from the gas", "definition": "The energy of saddle 2 less that of the reactants apart. It's negative where the saddle lies below the gas's level.", "eV": {"r²SCAN+rVV10": 0.08, "CCSD(T) on a cluster": 0.26, "HSE06-D3(BJ)": 0.38, "rev-vdW-DF2": 0.21, "RPBE": 0.95, "ωB97M-V on a cluster": 0.33}, "agreement": "The slab's 3 methods with dispersion agree on the sign, and span 0.30 eV. RPBE, without dispersion, has the same sign as r²SCAN+rVV10.", "zero_point_term_to_add_eV": {"r²SCAN+rVV10": 0.05}}, {"quantity": "reverse barrier", "definition": "The energy of saddle 2 less that of the path's end. It's the largest such rise on the way back from the path's end.", "eV": {"r²SCAN+rVV10": 0.09, "CCSD(T) on a cluster": 0.16, "HSE06-D3(BJ)": 0.17, "rev-vdW-DF2": 0.1, "RPBE": 0.26, "ωB97M-V on a cluster": 0.13}, "agreement": "The slab's 3 methods with dispersion span 0.08 eV.", "zero_point_term_to_add_eV": {"r²SCAN+rVV10": 0.0}}, {"quantity": "largest rise", "definition": "Each method's own largest rise from one state to a later one, between the reactants and the products, among the states that it calculated. In r²SCAN+rVV10 it's from the adsorbed complex to the products apart. In r²SCAN+rVV10 its surface after the step lies 0.22 eV above the lowest product found, so a better way to the gas may need up to that much less.", "eV": {"r²SCAN+rVV10": 0.61, "CCSD(T) on a cluster": 0.62, "HSE06-D3(BJ)": 0.73, "rev-vdW-DF2": 0.6, "RPBE": 1.22, "ωB97M-V on a cluster": 0.68}, "agreement": "The slab's 3 methods with dispersion span 0.13 eV, or 21% of r²SCAN+rVV10's value.", "zero_point_term_to_add_eV": {"r²SCAN+rVV10": -0.02}}, {"quantity": "adsorption energy", "definition": "The energy of the adsorbed complex less that of the reactants apart. It's negative where the gas binds, before it reacts. Only places near the reacting sites were searched.", "eV": {"r²SCAN+rVV10": -0.4, "CCSD(T) on a cluster": -0.37, "HSE06-D3(BJ)": -0.35, "rev-vdW-DF2": -0.39, "RPBE": -0.26, "ωB97M-V on a cluster": -0.34}, "agreement": "The slab's 3 methods with dispersion agree on the sign, and span 0.05 eV, or 13% of r²SCAN+rVV10's value. RPBE, without dispersion, has the same sign as r²SCAN+rVV10.", "zero_point_term_to_add_eV": {"r²SCAN+rVV10": 0.03}}, {"quantity": "reaction energy", "definition": "The energy of the products apart less that of the reactants apart. It's negative where the step releases energy. The surface after was relaxed from this path's end, and may not be in its lowest form.", "eV": {"r²SCAN+rVV10": 0.21, "CCSD(T) on a cluster": 0.25, "HSE06-D3(BJ)": 0.3, "rev-vdW-DF2": 0.15, "RPBE": -0.18, "ωB97M-V on a cluster": 0.34}, "agreement": "The slab's 3 methods with dispersion agree on the sign, and span 0.15 eV, or 71% of r²SCAN+rVV10's value. RPBE, without dispersion, has the opposite sign to r²SCAN+rVV10.", "zero_point_term_to_add_eV": {"r²SCAN+rVV10": 0.01}}, {"quantity": "reaction energy to the lowest product found", "definition": "The same equation's energy, to the lowest product of a separate search over sites and conformers, which a learned potential proposed and DFT relaxed. No path to that product was calculated. This case's series take this value. Its route or site: directly. In it O63 is bonded to N101 and Si48; N101 is bonded to O102 and O63.", "eV": {"r²SCAN+rVV10": -0.01, "HSE06-D3(BJ)": 0.05, "rev-vdW-DF2": -0.06, "RPBE": -0.34}, "agreement": "The slab's 3 methods with dispersion disagree on the sign, and span 0.11 eV."}, {"quantity": "reaction energy before anything leaves", "definition": "The energy of the path's end less that of the reactants apart.", "eV": {"r²SCAN+rVV10": -0.02, "CCSD(T) on a cluster": 0.09, "HSE06-D3(BJ)": 0.21, "rev-vdW-DF2": 0.1, "RPBE": 0.69, "ωB97M-V on a cluster": 0.19}, "agreement": "The slab's 3 methods with dispersion lie on both sides of zero, and span 0.23 eV.", "zero_point_term_to_add_eV": {"r²SCAN+rVV10": 0.05}}, {"quantity": "desorption energy of what leaves", "definition": "The energy of the products apart less that of the path's end. It includes the surface's relaxation afterwards, and no barrier to it was searched for. In r²SCAN+rVV10 its surface after the step lies 0.22 eV above the lowest product found, so a better way to the gas may need up to that much less.", "eV": {"r²SCAN+rVV10": 0.23, "CCSD(T) on a cluster": 0.16, "HSE06-D3(BJ)": 0.09, "rev-vdW-DF2": 0.04, "RPBE": -0.87, "ωB97M-V on a cluster": 0.14}, "agreement": "The slab's 3 methods with dispersion agree on the sign, and span 0.19 eV, or 83% of r²SCAN+rVV10's value. RPBE, without dispersion, has the opposite sign to r²SCAN+rVV10.", "zero_point_term_to_add_eV": {"r²SCAN+rVV10": -0.04}}], "rate_constants": {"about": "log₁₀ of rates in s⁻¹ over one saddle at one site, by harmonic transition-state theory. Each takes its method's energies, and r²SCAN+rVV10's quantum vibrations of the atoms that the zero-point terms cover, with those under 50 cm⁻¹ raised to that. The spread is that of the methods with dispersion. It isn't the whole error, since tunnelling, other paths, anharmonic motion and the other atoms' entropy are left out. None is given where a barrier is too low for the theory, or from a molecule that the method binds by under 3kT. They haven't been checked against measurements, and aren't rates of growth or etching.", "tables": [{"of": "From the gas over saddle 2. It's for a free site and an ideal gas at 1 Torr, and holds while adsorbed molecules mostly desorb again. None is given where they would mostly fill the site. The products lie above this saddle, so the whole step can be far slower.", "rates": [{"celsius": 25, "log10_per_second": {"r²SCAN+rVV10": -2.1, "CCSD(T) on a cluster": -5.2, "HSE06-D3(BJ)": -7.3, "rev-vdW-DF2": -4.3, "RPBE": -17.0, "ωB97M-V on a cluster": -6.4}, "spread_in_decades": 5.2}, {"celsius": 250, "log10_per_second": {"r²SCAN+rVV10": -1.1, "CCSD(T) on a cluster": -2.8, "HSE06-D3(BJ)": -4.1, "rev-vdW-DF2": -2.4, "RPBE": -9.6, "ωB97M-V on a cluster": -3.6}, "spread_in_decades": 3.0}, {"celsius": 600, "log10_per_second": {"r²SCAN+rVV10": -0.4, "CCSD(T) on a cluster": -1.4, "HSE06-D3(BJ)": -2.1, "rev-vdW-DF2": -1.1, "RPBE": -5.4, "ωB97M-V on a cluster": -1.8}, "spread_in_decades": 1.7}]}, {"of": "From the adsorbed complex over saddle 2. The molecule can desorb instead, so this doesn't rank gases by how readily they react. The products lie above this saddle, so the whole step can be far slower.", "rates": [{"celsius": 25, "log10_per_second": {"r²SCAN+rVV10": 2.4, "CCSD(T) on a cluster": -0.1, "HSE06-D3(BJ)": -1.9, "rev-vdW-DF2": 0.3, "RPBE": -10.2, "ωB97M-V on a cluster": -0.9}, "spread_in_decades": 4.3}, {"celsius": 250, "log10_per_second": {"r²SCAN+rVV10": 5.8, "CCSD(T) on a cluster": 4.4, "HSE06-D3(BJ)": 3.4, "rev-vdW-DF2": 4.6, "RPBE": -1.4, "ωB97M-V on a cluster": 3.9}, "spread_in_decades": 2.4}, {"celsius": 600, "log10_per_second": {"r²SCAN+rVV10": 7.6, "CCSD(T) on a cluster": 6.8, "HSE06-D3(BJ)": 6.2, "rev-vdW-DF2": 6.9, "RPBE": 3.3, "ωB97M-V on a cluster": 6.5}, "spread_in_decades": 1.4}]}, {"of": "Backwards from the path's end over saddle 2. The molecule can desorb instead, so this doesn't rank gases by how readily they react.", "rates": [{"celsius": 25, "log10_per_second": {"r²SCAN+rVV10": 10.4, "CCSD(T) on a cluster": 9.1, "HSE06-D3(BJ)": null, "rev-vdW-DF2": null, "RPBE": null, "ωB97M-V on a cluster": 9.6}}, {"celsius": 250, "log10_per_second": {"r²SCAN+rVV10": 11.0, "CCSD(T) on a cluster": null, "HSE06-D3(BJ)": null, "rev-vdW-DF2": null, "RPBE": null, "ωB97M-V on a cluster": null}}]}]}, "notes": ["Where two minima follow each other on the path, the saddle between them wasn't located. They can differ in conformation or in bonding."], "states": {"about": "All of these are r²SCAN+rVV10's, unless a key names another method. An atom's number is its place in the cell, and a bonded neighbour is any atom within about 1.3 times the sum of the covalent radii, which at a saddle can be a mere contact. Energies count from the surface before the step, with any arriving gas far away. An imaginary wavenumber is from DFT's curvature along a direction that the optimiser's model gave, so its size is roughly a lower limit. Stiff vibrations are the harmonic ones above 1300 cm⁻¹, of the atoms around the reacting bonds alone. A slab's gap and edges are those of the whole thin slab at its k-points, surface states and underside included, so they aren't the material's own. Where a molecule has no bound empty level, its LUMO is a state of its box. The dipole is the whole cell's, and is positive where its positive end is on top. Bader's charges are from VASP's smooth valence density, in basins that critic2 found, and in tests lay up to 0.23 e from those of our DFT code (about 6% of Si's, and 10% of H's). ", "in_order": [{"state": "the surface before the step", "is": "a minimum", "lengths_Å": {"Si74–O63": 1.6}, "bonded_neighbours_Å": {"O63": "Si74 1.60, Si48 1.61", "Si74": "F98 1.56, F96 1.57, F94 1.57, O63 1.60"}, "bader_charges_e": {"O63": -1.62, "Si74": 3.29}, "gap_eV": {"r²SCAN+rVV10": 6.56, "HSE06-D3(BJ)": 7.71}, "band_edges_from_the_vacuum_eV": {"r²SCAN+rVV10": {"highest_filled": -8.7, "lowest_empty": -2.14}, "HSE06-D3(BJ)": {"highest_filled": -9.67, "lowest_empty": -1.96}}, "dipole_e_Å": -0.75, "angles_deg": {"Si74–O63–Si48": 145}}, {"state": "the arriving gas", "is": "a molecule of NOF", "lengths_Å": {"F100–N101": 1.54}, "stiff_vibrations_per_cm": [1976], "bonded_neighbours_Å": {"F100": "N101 1.54", "N101": "O102 1.13, F100 1.54"}, "bader_charges_e": {"F100": -0.39, "N101": 0.9}, "homo_lumo_gap_eV": {"r²SCAN+rVV10": 4.02, "HSE06-D3(BJ)": 5.59}}, {"state": "the adsorbed complex", "is": "a minimum off the path, the lowest that was found with the gas whole, which may lie at another site", "energy_eV": -0.4, "lengths_Å": {"F100–N101": 1.65, "F100–H97": 1.64, "F100–O78": 2.62}, "stiff_vibrations_per_cm": [2097], "bonded_neighbours_Å": {"O78": "H97 0.98, Si71 1.61", "H97": "O78 0.98", "F100": "N101 1.65", "N101": "O102 1.11, F100 1.65"}, "bader_charges_e": {"O78": -1.5, "H97": 0.72, "F100": -0.46, "N101": 0.99, "sum over the atoms from the gas": 0.03}, "gap_eV": {"r²SCAN+rVV10": 2.93, "HSE06-D3(BJ)": 4.61}, "dipole_e_Å": -0.53}, {"state": "the path's start", "is": "a minimum", "energy_eV": -0.24, "lengths_Å": {"Si74–F100": 2.67, "O63–N101": 4.27, "F100–N101": 1.62, "Si74–O63": 1.61}}, {"state": "saddle 1", "is": "a saddle", "energy_eV": -0.07, "lengths_Å": {"Si74–F100": 2.18, "O63–N101": 3.21, "F100–N101": 1.7, "Si74–O63": 1.62}, "angles_deg": {"N101–F100–Si74": 107, "O63–Si74–F100": 81, "F100–N101–O63": 51, "Si74–O63–N101": 73}, "stiff_vibrations_per_cm": [2132], "bonded_neighbours_Å": {"O63": "Si48 1.62, Si74 1.62", "Si74": "F96 1.57, F98 1.58, F94 1.62, F100 2.18, O63 1.62", "F100": "N101 1.70, Si74 2.18", "N101": "O102 1.11, F100 1.70"}, "bader_charges_e": {"O63": -1.61, "Si74": 3.29, "F100": -0.51, "N101": 1.02}, "gap_eV": {"r²SCAN+rVV10": 2.46, "HSE06-D3(BJ)": 4.1}, "dipole_e_Å": -0.11}, {"state": "intermediate 1", "is": "a minimum", "energy_eV": -0.07, "lengths_Å": {"Si74–F100": 2.0, "O63–N101": 3.08, "F100–N101": 1.76, "Si74–O63": 1.63}}, {"state": "intermediate 2", "is": "a minimum", "energy_eV": 0.07, "lengths_Å": {"Si74–F100": 1.6, "O63–N101": 1.93, "F100–N101": 2.92, "Si74–O63": 2.01}}, {"state": "saddle 2", "is": "a saddle", "energy_eV": 0.08, "lengths_Å": {"Si74–F100": 1.59, "O63–N101": 1.86, "F100–N101": 2.95, "Si74–O63": 2.12}, "angles_deg": {"N101–F100–Si74": 85, "O63–Si74–F100": 80, "F100–N101–O63": 55, "Si74–O63–N101": 108}, "stiff_vibrations_per_cm": [2135], "bonded_neighbours_Å": {"O63": "Si48 1.63, Si74 2.12", "Si74": "F96 1.58, F100 1.59, F94 1.59, F98 1.60, O63 2.12", "F100": "Si74 1.59", "N101": "O102 1.11"}, "bader_charges_e": {"O63": -1.26, "Si74": 3.3, "F100": -0.83, "N101": 0.97}, "gap_eV": {"r²SCAN+rVV10": 3.13, "HSE06-D3(BJ)": 4.62}, "dipole_e_Å": -0.36}, {"state": "the path's end", "is": "a minimum", "energy_eV": -0.02, "lengths_Å": {"Si74–F100": 1.56, "O63–N101": 1.7, "F100–N101": 3.17, "Si74–O63": 2.77}, "stiff_vibrations_per_cm": [2021], "bonded_neighbours_Å": {"O63": "Si48 1.62, N101 1.70", "Si74": "F96 1.56, F100 1.56, F94 1.56, F98 1.57", "F100": "Si74 1.56", "N101": "O102 1.12, O63 1.70"}, "bader_charges_e": {"O63": -1.13, "Si74": 3.3, "F100": -0.83, "N101": 0.86}, "gap_eV": {"r²SCAN+rVV10": 3.45, "HSE06-D3(BJ)": 4.9}, "dipole_e_Å": -0.41}, {"state": "the surface after the step", "is": "a minimum", "lengths_Å": {"O63–N101": 1.61}, "stiff_vibrations_per_cm": [1943], "bonded_neighbours_Å": {"O63": "N101 1.61, Si48 1.62", "N101": "O102 1.13, O63 1.61"}, "bader_charges_e": {"O63": -1.1, "N101": 0.81}, "gap_eV": {"r²SCAN+rVV10": 3.47, "HSE06-D3(BJ)": 4.95}, "band_edges_from_the_vacuum_eV": {"r²SCAN+rVV10": {"highest_filled": -7.67, "lowest_empty": -4.2}, "HSE06-D3(BJ)": {"highest_filled": -8.48, "lowest_empty": -3.54}}, "dipole_e_Å": -0.48}, {"state": "the leaving gas", "is": "a molecule of SiF₄", "lengths_Å": {"Si74–F100": 1.56}, "bonded_neighbours_Å": {"Si74": "F98 1.56, F96 1.56, F94 1.56, F100 1.56", "F100": "Si74 1.56"}, "bader_charges_e": {"Si74": 3.3, "F100": -0.82}, "homo_lumo_gap_eV": {"r²SCAN+rVV10": 10.5, "HSE06-D3(BJ)": 11.51}}]}, "structures": {"about": "Positions in Å of the reacting groups and the atoms that hold them, with the vacuum along +z. The minima and saddles are r²SCAN+rVV10's. The slab is periodic in its plane, so two bonded atoms may be printed a cell apart.", "the path's start": "Si48 7.51 2.55 11.97; O63 6.71 3.25 13.18; Si74 5.17 3.03 13.59; F94 4.75 1.60 13.04; F96 4.21 4.00 12.83; F98 4.88 3.07 15.13; F100 5.55 5.57 14.35; N101 4.54 6.11 15.50; O102 4.53 7.23 15.50", "saddle 1": "Si48 7.51 2.54 11.97; O63 6.70 3.19 13.21; Si74 5.11 3.08 13.50; F94 4.71 1.89 12.49; F96 4.28 4.29 12.94; F98 4.51 2.46 14.83; F100 5.62 4.60 14.98; N101 6.27 3.80 16.33; O102 6.15 4.46 17.21", "saddle 2": "Si48 7.45 2.55 12.03; O63 6.72 3.14 13.36; Si74 4.81 3.73 14.10; F94 4.76 2.19 14.48; F96 4.58 4.12 12.59; F98 3.41 4.17 14.72; F100 5.74 4.68 14.96; N101 7.72 2.50 14.79; O102 7.20 2.71 15.75", "the path's end": "Si48 7.47 2.55 12.02; O63 6.73 3.15 13.34; Si74 4.30 3.97 14.38; F94 4.44 2.44 14.70; F96 4.25 4.24 12.84; F98 2.95 4.43 15.03; F100 5.41 4.85 15.06; N101 7.60 2.59 14.69; O102 7.03 2.81 15.63"}, "notes_on_the_results": {"doubts": ["This is one patch of 1.5 nm² of one glass, whose sites differ from each other and from other patches'. It has strained small rings, and hollows about 5 Å deep. Its highest filled level lies at its back."]}, "run_times": ["search for the lowest product with the learned potential PET-MAD and D3(BJ), 3 runs (97 to 102 atoms): 387 to 794 s each on 16 vCPUs (AMD EPYC).", "relaxations with the learned potential PET-MAD and D3(BJ) (99 atoms): 539 s on 8 vCPUs (AMD EPYC).", "search for the step's paths with the learned potential PET-MAD and D3(BJ) (102 atoms): 5,689 s on 16 vCPUs (AMD EPYC).", "starts for a second search with the learned potential PET-MAD and D3(BJ) (102 atoms): 375 s on 8 vCPUs (AMD EPYC).", "searches for saddles and their ends with a learned potential, and not DFT (102 atoms): 155 s on one shared H100.", "single points on a second search's paths with the learned potential PET-MAD and D3(BJ) (102 atoms): 80 s on 4 vCPUs (Intel Xeon).", "first guesses at the step's saddles with the learned potential PET-MAD and D3(BJ) (102 atoms): 624 s on 16 vCPUs (AMD EPYC).", "relaxations with a learned potential, and not DFT (97 atoms): 15 s on one shared H100.", "checks of the proposed structures with the learned potential PET-MAD and D3(BJ) (102 atoms): 96 s on 8 vCPUs (AMD EPYC).", "single points of a molecule or a capped cluster in HSE06-D3(BJ), ωB97M-V, r²SCAN+rVV10, in a triple-zeta basis, in PySCF, 8 runs (3 to 12 atoms): 19 to 106 s each on 8 vCPUs (AMD EPYC, Intel Xeon).", "CCSD(T) of a molecule or a capped cluster in a triple-zeta basis, with MP2 in a quadruple-zeta one, in PySCF, 4 runs (3 to 9 atoms): 12 to 94 s each on 8 vCPUs (AMD EPYC, Intel Xeon).", "CCSD(T) of a molecule or a capped cluster in a triple-zeta basis, with MP2 in a quadruple-zeta one, in PySCF, 4 runs (12 atoms): 371 to 440 s each on 16 vCPUs (AMD EPYC)."]}